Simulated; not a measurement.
{"formula": "Ag2Au9Ga", "space_group": "P4/mmm", "property": "relaxed structure and formation energy", "method": {"name": "r²SCAN", "program": "dft", "known_error": "On alloys and other crystals with few anions or none in our tests, it missed measured formation enthalpies by 0.05 eV per atom and volumes by 1.5% on average. Its competing phases and elements may have used any of our builds. Put on one zero, their energies agreed within 0.13 meV per atom in nine of ten, but about one magnetic run in fifty ended in another state."}, "notes": ["A learned potential took the relaxation's first steps, and DFT finished it. No distortion of lower symmetry was looked for, except any that an order of spins or orbitals brings, so the crystal may be unstable against one.", "The values with spin–orbit coupling rest on a further run, with no atom moved. All the others leave it out.", "The hull is built from a list of measured and predicted phases of these elements, in the same method. Most of those were relaxed by a learned potential and then loosely by DFT, which in a few left the potential's cell as it was.", "In our tests the cohesive energies of 22 transition metals missed by 0.4 eV per atom on average, and a compound carries its elements' errors in proportion.", "The states at the Fermi level are averaged over about 0.1 eV.", "A label such as Au1 counts that element's sites, in the structure's order.", "The formation energy is relative to fcc Ag, fcc Au and α-Ga.", "Our list of phases has no other structure of this formula, so none was compared."], "values": {"formation_energy_eV_per_atom": -0.048, "energy_above_hull_meV_per_atom": 31, "cohesive_energy_eV_per_atom": 3.33, "band_gap_eV": 0.0, "states_at_fermi_level_per_eV_per_atom": 0.28, "unenhanced_sommerfeld_coefficient_mJ_per_K2_per_mol_of_atoms": 0.66, "density_g_per_cm3": 16.44, "volume_Å3_per_atom": 17.32, "magnetic_order": "none", "formation_energy_with_spin_orbit_eV_per_atom": -0.049, "band_gap_with_spin_orbit_eV": 0.0, "states_at_fermi_level_with_spin_orbit_per_eV_per_atom": 0.29, "dimensions_of_bonding": 3, "is_polar": false, "nearest_neighbours_Å": {"Au–Au": 2.87, "Au–Ga": 2.87, "Ag–Au": 2.9}, "neighbours": {"Ag": "12 Au (4 at 2.90 and 8 at 2.92 Å) [cuboctahedron]", "Au1": "8 Au at 2.87 Å and 4 Ga at 2.92 Å [cuboctahedron]", "Au2": "4 Ag at 2.90 Å and 8 Au (4 at 2.90 and 4 at 2.92 Å) [cuboctahedron]", "Au3": "8 Au (4 at 2.90 and 4 at 2.92 Å) and 4 Ag at 2.92 Å [cuboctahedron]", "Au4": "8 Au (2 at 2.87 and 6 at 2.92 Å), 2 Ga at 2.87 Å and 2 Ag at 2.92 Å [cuboctahedron]", "Ga": "12 Au (8 at 2.87 and 4 at 2.92 Å) [cuboctahedron]"}, "lowest_mixture_of_other_formulas": [{"formula": "AgAu3", "space_group": "Pm-3m", "share_of_atoms": 0.567, "formation_energy_eV_per_atom": -0.06, "structure_is_from": "the Materials Project"}, {"formula": "AgAu8", "space_group": "I4/mmm", "share_of_atoms": 0.225, "formation_energy_eV_per_atom": -0.028, "structure_is_from": "Alexandria"}, {"formula": "Au3Ga2", "space_group": "Pnma", "share_of_atoms": 0.208, "formation_energy_eV_per_atom": -0.187, "structure_is_from": "Alexandria"}], "energy_above_that_mixture_meV_per_atom": 31}, "structure": {"cell": {"a": 4.136, "c": 12.149}, "sites": [["Ag", "2g", 0, 0, 0.3326], ["Au", "1c", 0.5, 0.5, 0], ["Au", "2e", 0, 0.5, 0.5], ["Au", "2h", 0.5, 0.5, 0.3325], ["Au", "4i", 0, 0.5, 0.1633], ["Ga", "1a", 0, 0, 0]], "relaxed_in": "r²SCAN", "before_relaxation": {"source": "a calculated one from the Alexandria database", "space_group": "P4/mmm", "cell": {"a": 4.196, "c": 12.221}, "sites": [["Ag", "2g", 0, 0, 0.3331], ["Au", "1c", 0.5, 0.5, 0], ["Au", "2e", 0, 0.5, 0.5], ["Au", "2h", 0.5, 0.5, 0.3322], ["Au", "4i", 0, 0.5, 0.1634], ["Ga", "1a", 0, 0, 0]]}}, "notes_on_the_results": {"notes": ["The relaxed crystal is itself among the listed phases, one from Alexandria.", "No lower state came from starting with parallel spins."]}, "run_times": {"relaxation_and_ground_state": ["The learned potential PET-MAD, first guess at the structure, which DFT may not use (12 atoms): 14 s on 4 vCPUs (AMD EPYC).", "r²SCAN single point, 5 runs (12 atoms): from 10 s (144 k-points, light settings) to 21 s (432 k-points) on 4 vCPUs (AMD EPYC), summing to 77 s.", "r²SCAN relaxation, 2 runs (12 atoms): 14 s (243 k-points, 8 steps) and 14 s (432 k-points, 6 steps) on 16 vCPUs (AMD EPYC).", "r²SCAN single point with band energies (12 atoms, 200 k-points, bands at 121 k-points): 12 s on 16 vCPUs (AMD EPYC).", "r²SCAN single point with density of states (12 atoms, 147 k-points, 1,176-point k-mesh for the density of states): 12 s on 16 vCPUs (AMD EPYC).", "r²SCAN+SOC single point with density of states (12 atoms, 147 k-points, 1,176-point k-mesh for the density of states): 53 s on 16 vCPUs (AMD EPYC).", "Together these used 34 vCPU-minutes."]}}